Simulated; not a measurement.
{"formula": "Sr2V3O8(OH)", "space_group": "P2_1/m", "property": "band gap and magnetic moments under pressure", "method": {"name": "r²SCAN+U (U = 1 eV on V), from cells of slightly less and more volume with the shape and atoms relaxed, at 0 K", "program": "dft", "known_error": "In our tests of r²SCAN on nine mostly stiff crystals without moments, the gap's dE/d ln V was on average 1.0 eV from the measured one and its dE/dP 7 meV per GPa, though a soft crystal's error per GPa can be many times that, and those tests say nothing of a magnet's slopes."}, "notes": ["The remaining notes are on the crystal's structure and ground state.", "In our tests on oxides, the gap in r²SCAN with a U missed measured ones by 0.5 eV on average, and was about as often too wide as too narrow.", "r²SCAN+U can choose the wrong magnetic order, or give one to a crystal that really has none."], "caution": "Some of these results are doubtful; see the notes after them.", "structure": {"cell": {"a": 7.611, "b": 6.116, "c": 8.773, "beta": 111.88}, "sites": [["Sr", "2e", 0.2628, 0.25, 0.7514], ["Sr", "2e", 0.6712, 0.25, 0.5902], ["V", "2a", 0, 0, 0], ["V", "2e", 0.0393, 0.25, 0.3407], ["V", "2e", 0.4434, 0.25, 0.1761], ["O", "2e", 0.1953, 0.25, 0.0575], ["O", "2e", 0.2705, 0.25, 0.4553], ["O", "2e", 0.5471, 0.25, 0.0375], ["O", "2e", 0.8183, 0.25, 0.9205], ["O", "2e", 0.9247, 0.25, 0.4701], ["O", "4f", 0.0144, 0.5117, 0.7801], ["O", "4f", 0.4889, 0.527, 0.7003], ["H", "2e", 0.7135, 0.25, 0.9621]], "relaxed_in": "r²SCAN+U (U = 1 eV on V)", "starting_structure": "a measured one from the Crystallography Open Database"}, "values": {"gap_slope_with_pressure_meV_per_GPa": -3.5, "gap_slope_with_log_volume_eV": 0.31, "least_direct_gap_slope_with_log_volume_eV": 0.31, "log_moment_slope_with_log_volume": 0.18, "hydrostatic_bulk_modulus_GPa": 89.0}, "ground_state": {"method": "r²SCAN+U", "program": "dft", "energy_above_hull_meV_per_atom": 0, "band_gap_eV": 1.66, "magnetic_order": "antiferromagnetic"}, "notes_on_the_results": {"notes": ["With 2% less and more volume (steps of 0.02 in ln V), and the shape and atoms relaxed, in the same magnetic order, the pressure changes by +1.88 and −1.67 GPa, which is a bulk modulus of 89.0 GPa. Each 1% of volume changes a by 0.37%, b by 0.38% and c by 0.18%, and the angles too.", "The r²SCAN+U gap changes by −7 meV when squeezed and by +6 meV when stretched, so dE/d ln V is 0.31 eV and dE/dP is −3.5 meV per GPa.", "The least direct gap changes by −6 meV when squeezed and by +6 meV when stretched, so its dE/d ln V is 0.31 eV and its dE/dP is −3.5 meV per GPa.", "The integral of the spin density's size, which is 0.14 μB per atom, changes by −0.37% when squeezed and by +0.35% when stretched, so d ln m/d ln V is 0.18.", "A slope of under 1 eV in the volume is within the method's error, so even its sign is unsure."]}, "run_times": {"this_property": ["r²SCAN+U relaxation in a fixed cell, 9 runs (30 atoms, 120 k-points, spin-polarised): from 94 s (3 steps) to 3.8 min (6 steps) on 16 vCPUs, summing to 24 min.", "r²SCAN+U single point with band energies, 3 runs (30 atoms, 120 k-points, bands at 67 k-points, spin-polarised): 54 to 72 s each on 16 vCPUs (AMD EPYC), summing to 3.1 min.", "Together these used 7.1 vCPU-hours."]}}